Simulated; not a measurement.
{"formula": "Pt", "space_group": "Fm-3m", "property": "relaxed structure and ground state", "method": {"name": "r²SCAN", "program": "dft", "spin_orbit_shift_from": {"band gap": "r²SCAN+SOC"}, "in_general": "The crystal is relaxed with density functional theory in a plane-wave PAW code, using r²SCAN, a meta-GGA functional, with spin. DFT starts from a learned potential's guess (PET-MAD or PET-OMat) where that lies near the starting structure, and from the starting structure too where the guess goes far. A few collinear magnetic orders are tried wherever a moment survives, and the relaxation keeps the starting symmetry unless such an order lowers it. All this is at 0 K, for perfectly ordered crystals, without zero-point energy, spin–orbit coupling, a Hubbard U or long-range dispersion forces."}, "structure": {"cell": {"a": 3.94}, "sites": [["Pt", "4a", 0, 0, 0]], "relaxed_in": "r²SCAN", "starting_structure": "a measured one from the Crystallography Open Database", "before_relaxation": {"space_group": "Fm-3m", "cell": {"a": 3.922}, "sites": [["Pt", "4a", 0, 0, 0]]}}, "values": {"volume_Å3_per_atom": 15.29, "density_g_per_cm3": 21.19, "formation_energy_eV_per_atom": 0.002, "cohesive_energy_eV_per_atom": 5.68, "band_gap_eV": 0.0, "formation_energy_with_spin_orbit_eV_per_atom": -0.003, "band_gap_with_spin_orbit_eV": 0.0, "magnetic_order": "none"}, "measured": ["Measured at an unlisted temperature: a = 3.922 Å (Ochi et al., Inorganic Chemistry, 2013; COD 4334349). The relaxed volume is 1.4% larger."], "notes_on_the_results": {"notes": ["Relaxed Pt: space group Fm-3m, 1 atom in the primitive cell, 15.29 Å³ per atom, 21.19 g/cm³", "Neighbours: Pt has 12 Pt at 2.79 Å [cuboctahedron].", "Formation energy: 0.002 eV per atom, from fcc Pt (space group Fm-3m).", "Magnetism: no moments. No lower state came from starting with parallel or opposed spins.", "Band gap (r²SCAN): none, so it is a metal. The density of states at the Fermi level, averaged over about 0.1 eV, is 1.92 per eV per atom.", "In r²SCAN it is a metal with spin–orbit coupling and without it. The coupling lowers the density of states at the Fermi level by 0.22 per eV per atom, to 1.70.", "In r²SCAN the coupling lowers the formation energy by 0.005 eV per atom, to −0.003."]}, "run_times": {"this_calculation": ["r²SCAN single point, 6 runs: from 1 s (1 atom, 15×15×15 k-mesh, light settings) to 12 s (2 atoms, 1,728 k-points, spin-polarised, light settings) on 4 vCPUs (Intel Xeon), summing to 32 s.", "r²SCAN relaxation, 2 runs (1 atom): 5 s (18×18×18 k-mesh, 5 steps) and 8 s (24×24×24 k-mesh, 4 steps) on 4 vCPUs (Intel Xeon).", "r²SCAN single point with band energies (1 atom, 14×14×14 k-mesh, bands at 376 k-points): 2 s on 4 vCPUs (Intel Xeon).", "r²SCAN single point with density of states (1 atom, 21×21×21 k-mesh): 3 s on 4 vCPUs (Intel Xeon).", "r²SCAN+SOC single point with density of states (1 atom, 21×21×21 k-mesh): 9 s on 4 vCPUs (Intel Xeon).", "Together these used 3.9 vCPU-minutes."]}}